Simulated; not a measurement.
{"formula": "AlTiN2", "space_group": "P4/mmm", "property": "relaxed structure and formation energy", "method": {"name": "r²SCAN", "program": "dft", "known_error": "On compounds other than oxides and halides in our tests, it missed measured formation enthalpies by 0.06 eV per atom and volumes by 1.6% on average. Its competing phases and elements may have used one too. Put on one zero, their energies agreed within 0.13 meV per atom in nine of ten, but about one magnetic run in fifty ended in another state."}, "notes": ["A learned potential took the relaxation's first steps, and DFT finished it. No distortion of lower symmetry was looked for, except any that an order of spins or orbitals brings, so the crystal may be unstable against one.", "The hull is built from a list of measured and predicted phases of these elements, in the same method. Most of those were relaxed by a learned potential and then loosely by DFT, which in a few left the potential's cell as it was.", "In our tests the cohesive energies of 22 transition metals missed by 0.4 eV per atom on average, and a compound carries its elements' errors in proportion.", "The states at the Fermi level are averaged over about 0.1 eV.", "A label such as N1 counts that element's sites, in the structure's order.", "The formation energy is relative to fcc Al, ω-Ti (lower in r²SCAN than its usual form) and N₂ molecules."], "values": {"formation_energy_eV_per_atom": -1.52, "energy_above_hull_meV_per_atom": 267, "cohesive_energy_eV_per_atom": 5.98, "band_gap_eV": 0.0, "states_at_fermi_level_per_eV_per_atom": 0.25, "unenhanced_sommerfeld_coefficient_mJ_per_K2_per_mol_of_atoms": 0.59, "density_g_per_cm3": 4.74, "volume_Å3_per_atom": 9.01, "magnetic_order": "none", "dimensions_of_bonding": 3, "is_polar": false, "nearest_neighbours_Å": {"Al–N": 2.07, "Ti–N": 2.07}, "neighbours": {"Al": "6 N (4 at 2.07 and 2 at 2.10 Å), 4 Al at 2.93 Å and 8 Ti at 2.95 Å [AlN₆ octahedron]", "Ti": "6 N (4 at 2.07 and 2 at 2.10 Å), 4 Ti at 2.93 Å and 8 Al at 2.95 Å [TiN₆ octahedron]", "N1": "4 Ti at 2.07 Å and 2 Al at 2.10 Å", "N2": "4 Al at 2.07 Å and 2 Ti at 2.10 Å"}, "lowest_mixture_of_other_formulas": [{"formula": "AlN", "space_group": "P6_3mc", "share_of_atoms": 0.5, "formation_energy_eV_per_atom": -1.631, "structure_is_from": "the Materials Project"}, {"formula": "TiN", "space_group": "Fm-3m", "share_of_atoms": 0.5, "formation_energy_eV_per_atom": -1.943, "structure_is_from": "the Materials Project"}], "energy_above_that_mixture_meV_per_atom": 267}, "structure": {"cell": {"a": 2.927, "c": 4.204}, "sites": [["Al", "1a", 0, 0, 0], ["Ti", "1d", 0.5, 0.5, 0.5], ["N", "1b", 0, 0, 0.5], ["N", "1c", 0.5, 0.5, 0]], "relaxed_in": "r²SCAN", "before_relaxation": {"source": "an ordered model of a disordered alloy, made by putting other elements into a structure from the Materials Project or the Crystallography Open Database and relaxing it with the learned potential PET-OMat", "space_group": "P4/mmm", "cell": {"a": 2.937, "c": 4.255}, "sites": [["Al", "1a", 0, 0, 0], ["Ti", "1d", 0.5, 0.5, 0.5], ["N", "1b", 0, 0, 0.5], ["N", "1c", 0.5, 0.5, 0]]}}, "notes_on_the_results": {"notes": ["Another structure of this formula, one from the Materials Project in space group R-3m, lies 50 meV per atom below the crystal. That structure has a formation energy of −1.570 eV per atom and 8.9 Å³ per atom, and is listed with 4 atoms in its primitive cell. On its own mesh of k-points, that structure's gap is zero in r²SCAN.", "No lower state came from starting with parallel or opposed spins."]}, "run_times": {"relaxation_and_ground_state": ["The learned potential PET-MAD, first guess at the structure, which DFT may not use (4 atoms): 12 s on 4 vCPUs (AMD EPYC).", "r²SCAN single point, 10 runs: from 3 s (4 atoms, 864 k-points, spin-polarised, light settings) to 6 s (8 atoms, 432 k-points, spin-polarised, light settings) on 4 vCPUs, summing to 48 s.", "r²SCAN relaxation, 2 runs (4 atoms): 6 s (972 k-points, 5 steps) and 11 s (5,632 k-points, 6 steps) on 4 vCPUs (Intel Xeon 6975P-C).", "r²SCAN single point with band energies (4 atoms, 1,210 k-points, bands at 481 k-points): 8 s on 4 vCPUs (Intel Xeon Platinum 8259CL).", "Together these used 5.7 vCPU-minutes."]}}